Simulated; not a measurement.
{"formula": "Sr3BiSe4", "space_group": "I4/mmm", "property": "Bader charges", "method": {"name": "r²SCAN+rVV10, with Bader's analysis of the density", "program": "our DFT code", "known_error": "In our tests on over 100 crystals, our DFT code's and VASP's mean charges of an element differed by 0.01 e in the median, and by about 0.3 e at most, in perchlorates, where our DFT code's match a calculation with all the electrons."}, "notes": ["Sites are numbered by element in the order of the structure's list, and are given only where an element's atoms differ by 0.05 e or more.", "A Bader charge is not an oxidation state: in a salt it's usually smaller, and in an alloy it also counts how the atoms share the space.", "Our own script averages the atoms' charges, and gives any maximum of the density on a bond between two like atoms of a non-metal or metalloid to those atoms.", "Electrons between the atoms, as in an electride, count as an atom's unless the density has a maximum there.", "The values leave out spin–orbit coupling."], "values": {"mean_charges_e": {"Sr": 1.51, "Bi": 0.7, "Se": -1.31}, "charges_of_unlike_sites_e": {"Se1": -1.24, "Se2": -1.37}, "mean_basin_volumes_Å3": {"Sr": 19.5, "Bi": 29.3, "Se": 38.1}}, "structure": {"cell": {"a": 6.251, "c": 12.284}, "sites": [["Sr", "2a", 0, 0, 0], ["Sr", "4d", 0, 0.5, 0.25], ["Bi", "2b", 0, 0, 0.5], ["Se", "4c", 0, 0.5, 0], ["Se", "4e", 0, 0, 0.2541]], "relaxed_in": "r²SCAN+rVV10", "starting_structure": "a calculated one from the Alexandria database"}, "ground_state": {"method": "r²SCAN+rVV10", "program": "our DFT code", "energy_above_hull_meV_per_atom": 79, "magnetic_order": "none"}, "run_times": {"this_property": ["Our DFT code, r²SCAN+rVV10 single point with Bader charges (8 atoms, 392 k-points): 29 s on 4 vCPUs (Intel Xeon)."]}}